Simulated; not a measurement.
{"film": "amorphous Ga–Zn oxide (Ga:Zn = 5:1)", "defect": "one H in an oxygen vacancy", "method": "Plane-wave PAW DFT in VASP 6.6.1, with the potentials In_d, Ga_d_GW, Zn, O and H, at 450 eV, in a periodic amorphous cell of about 72 metal atoms, made self-consistent at the one k-point (¼, ¼, ¼). Each run begins with a rough one in PBEsol, which in a charged cell gives a BRMIX warning, as it starts from neutral atoms. Every run is a single point at a structure that r²SCAN relaxed in our DFT code, in a cell that a learned potential had quenched. A defect's structure is a minimum from a search about one site. It needn't be the lowest there, nor its charge the stable one. The cell has one defect for about 100 O, and a uniform background cancels any charge. Its O are matched to the perfect film's by the least movement, which also names any vacant site, and a distance from the defect is from the nearest of that site and its H. r²SCAN and LAK are meta-GGAs, and HSE06 is a screened hybrid. A quadrupole coupling, as NMR sees it, is C_Q = eQV_zz/h, where V_zz is the largest principal value in size of the electric field gradient at the nucleus, with the atoms at rest and no spin. η is that tensor's asymmetry, from 0 to 1, and near 1 the sign of C_Q means little. Q is 2.85783 for ²H, −25.58 for ¹⁷O, 772 for ¹¹⁵In, 107 for ⁷¹Ga and 122 for ⁶⁷Zn, in mb (Pyykkö, Mol. Phys. 116, 1328, 2018), the last good to 8%. The cores are frozen, so their polarisation is left out. The atoms described are any H, any hydroxyl's O, the nearest metal to any H on metal and, where electrons are trapped, the nearby metal or pair of metals whose spheres gain most s electrons in r²SCAN. Beside an H, those must also match the metals that hold the electrons in our DFT code. If that leaves no O or no metal, the most changed one is added, which is that within 4 Å whose 1s level the defect moves most, up or down. In, Ga and Zn count as bonded to O within 2.65, 2.35 and 2.5 Å, and to H within 2.45, 2.2 and 2.25, and H to O within 1.3.", "film's_making": "The film is modelled by 8 cubic, periodic and stoichiometric cells of 174 atoms, with no surface and no hydrogen of their own. A learned potential cooled each from a melt, at 10 K/ps from 1,900 to 700 K, at no pressure. r²SCAN relaxed the cells to zero pressure, though a cube keeps a shear stress of about 1 GPa, and aged them: it put a vacancy (neutral, and +2) or a proton at each O, or a hydride beside each metal atom, relaxed, undid that and relaxed again, and kept any form that was over 0.04 eV lower with no O–O or metal–metal bond. A wider search can still find lower ones. A sputtered or ALD film isn't made so, and its structure may differ.", "known_errors": "Against PySCF's r²SCAN with all electrons in 11 small molecules, the gradients at In, Ga and Zn were on average 10 to 12% too small with the usual potentials, and 2 to 4% with semicore ones, which free the next s and p shells. With either they were about 4% too small at O, and 3% too large at H. In four cells of amorphous InGaZnO₄, semicore potentials raised In's by 10%, Ga's by 9% and Zn's by 4%. No value here is corrected for that. In five defects' cells with the usual potentials, a cutoff of 600 eV or four k-points moved an element's in r²SCAN by under 1% on average. No larger cell was tried, and no second code has repeated a film.", "lab_check": "Against seven measured couplings of Zn, Ga and O in crystalline oxides and hydroxides, r²SCAN's median miss was 20%, which misses our bar of 15%, LAK's 20% and HSE06's 18%. r²SCAN's were 20 to 26% too small at three Ga, 43% at the one Zn, and up to 17% too large at three O. With semicore potentials, which we tried afterwards, its median miss was 18%. We found none at In or H, or in a film.", "series": "Quadrupole couplings: single H atoms in oxygen vacancies in amorphous Ga–Zn oxide (Ga:Zn = 5:1)", "cell": {"name": "cell 8, site 132", "atoms_with_no_defect": "Ga60 Zn12 O102", "side_Å": 12.8, "film's_density_g/cm³": 5.2}, "charge": "+1", "hydrogen_is": "H on metal", "metals_about_the_vacant_site_in_the_perfect_film": "Ga3", "atoms_within_4_Å_of_the_defect_or_described_below,_by_their_numbers_in_this_cell,_xyz_in_Å": "the vacant site: 0.35 0.06 0.21; H 173: 0.00 0.00 0.00; Ga 39: -0.83 1.06 -0.83; O 164: 1.69 -0.34 1.60; Ga 59: -0.04 -1.02 1.87; Ga 50: 2.34 -0.67 -0.04; O 134: -1.34 -1.99 -1.31; O 135: -2.54 1.09 -0.13; O 104: 1.69 -1.82 -1.37; O 144: -1.76 -0.39 2.19; O 130: -0.12 2.73 -0.81; O 77: 0.28 -2.67 1.06; O 74: -1.11 0.59 -2.58; Ga 49: 0.22 -2.77 -0.80; O 166: 2.93 0.50 -1.38; Ga 11: 0.95 3.50 0.42; Zn 70: 2.68 0.78 2.83; Ga 19: -3.15 0.70 1.58; Ga 27: -1.78 -1.09 -2.99; O 87: 0.96 1.33 3.67; O 146: -0.07 -1.20 3.78; Ga 58: 2.64 -0.81 -2.74; O 131: 4.09 -1.14 0.21; O 155: 2.60 3.13 1.18", "nuclei": [{"nucleus": "²H of atom 173", "is": "an H on metal", "neighbours_(and_how_many_O_each_metal_has)": "Ga at 1.58 Å (3 O), Ga at 2.13 Å (4 O); nearest O at 2.35 and 2.74 Å", "C_Q_MHz": {"r²SCAN": 0.082, "LAK": 0.086, "HSE06": 0.083}, "η": {"r²SCAN": 0.16, "LAK": 0.16, "HSE06": 0.17}}, {"nucleus": "¹⁷O of atom 134", "is": "the most changed O within 4 Å", "neighbours_(and_how_many_O_each_metal_has)": "Ga at 1.81 Å (4 O), Ga at 1.89 Å (5 O), Ga at 1.96 Å (5 O)", "from_the_defect_Å": 2.74, "in_the_perfect_film": "Ga at 1.85 Å (4 O), Ga at 1.96 Å (5 O), Ga at 2.00 Å (5 O), Zn at 2.19 Å (4 O)", "moved_from_there_Å": 0.68, "in_the_perfect_film_in_r²SCAN": {"C_Q_MHz": 1.86, "η": 0.93}, "C_Q_MHz": {"r²SCAN": 4.29, "LAK": 4.05, "HSE06": 4.43}, "η": {"r²SCAN": 0.31, "LAK": 0.3, "HSE06": 0.33}}, {"nucleus": "⁷¹Ga of atom 39", "is": "the nearest metal to an H on metal", "neighbours": "O at 1.82, 1.83 and 1.85 Å; H at 1.58 Å; nearest metal Ga at 3.07 Å", "from_the_defect_Å": 1.58, "in_the_perfect_film": "O at 1.81, 1.84, 1.85 and 1.86 Å; nearest metal Ga at 3.09 Å", "moved_from_there_Å": 0.14, "in_the_perfect_film_in_r²SCAN": {"C_Q_MHz": -9.6, "η": 0.85}, "C_Q_MHz": {"r²SCAN": 8.5, "LAK": 8.4, "HSE06": 8.8}, "η": {"r²SCAN": 0.28, "LAK": 0.24, "HSE06": 0.26}}], "other_atoms_within_4_Å": {"columns": "the atom (and its neighbours), its distance from the defect in Å, C_Q in MHz in the perfect film in r²SCAN, the same here in r²SCAN, LAK and HSE06, and η here in r²SCAN", "rows": ["O 164 (Ga2Zn, was Ga2Zn2) 1.98 2.17 5.71 5.31 5.91 0.32", "Ga 59 (4 O and 1 H, was 5 O) 2.02 12.2 -21.0 -21.1 -21.8 0.83", "Ga 50 (4 O, was 5 O) 2.13 20.5 -21.9 -22.1 -22.9 0.69", "O 135 (Ga3) 2.77 5.18 5.15 4.72 5.41 0.19", "O 104 (Ga3) 2.79 5.42 5.43 5.02 5.65 0.34", "O 144 (Ga3) 2.83 4.24 4.76 4.37 5.01 0.70", "O 130 (Ga2Zn) 2.85 5.23 5.40 4.98 5.60 0.40", "O 77 (Ga2Zn) 2.86 4.94 5.85 5.48 6.04 0.42", "O 74 (Ga3) 2.87 4.73 4.16 3.81 4.36 0.32", "Ga 49 (4 O) 2.89 10.0 8.6 8.5 8.9 0.99", "O 166 (Ga3) 3.07 2.56 2.32 2.16 2.38 0.55", "Ga 11 (4 O) 3.50 -15.5 -18.1 -18.0 -18.9 0.67", "Zn 70 (4 O) 3.58 -26.3 -26.7 -26.9 -28.0 0.48", "Ga 19 (5 O) 3.60 10.9 10.6 10.6 10.8 0.61", "Ga 27 (5 O) 3.65 -9.2 9.8 9.8 10.2 0.60", "O 87 (Ga2Zn) 3.74 -4.89 -5.35 -5.08 -5.52 0.94", "O 146 (Ga4) 3.81 1.64 1.81 1.73 1.85 0.79", "Ga 58 (5 O) 3.84 -16.5 -20.3 -20.3 -21.1 0.53", "O 131 (Ga3) 3.93 5.32 5.02 4.63 5.22 0.43", "O 155 (Ga2Zn) 3.93 4.48 4.45 -4.21 4.62 0.99"]}, "run_times": ["r²SCAN ground state, with core levels and field gradients, in VASP, 2 runs (174 atoms): 593 to 838 s each on 16 vCPUs (AMD EPYC, Intel Xeon).", "LAK ground state, with core levels and field gradients, in VASP (174 atoms): 752 s on 16 vCPUs (AMD EPYC).", "HSE06 ground state, with core levels and field gradients, in VASP (174 atoms): 3,078 s on 16 vCPUs (AMD EPYC)."]}